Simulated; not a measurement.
{"property": "capture of carriers at a defect's level", "host": "α-Al₂O₃", "formula": "Al2O3", "space_group": "R-3c", "defect": "S on a site of O", "symbol": "S_O", "level": "(+4/+3)", "series": ["Capture at the levels of S_O in α-Al₂O₃", "Capture at the (+4/+3) level of S_O in α-Al₂O₃, alone and with a neighbouring defect", "Capture at the (+4/+3) level of defects on a site of O in α-Al₂O₃", "Capture at the (+4/+3) level of S on an anion's site, in several hosts"], "method": "Every value is calculated by DFT, and not measured, in our plane-wave PAW DFT code. Each is under its method's name: the screened hybrid HSE06; DD-r²SCAN, which is r²SCAN with a share of 1/ε∞ = 0.322 of unscreened exact exchange; the middle-range hybrid HISS; or plain r²SCAN, whose gap is too narrow. The cell has 190 sites, on r²SCAN's lattice, with one mean-value k-point and smooth cutoffs centred on 510 eV (HSE06 and HISS) and 540 eV (DD-r²SCAN and r²SCAN). Each charge's start came from a search of many sites, shapes and spins in r²SCAN and HSE06. HSE06 relaxed those starts. To find two states that a downhill path joins, one charge's structure is then given the other charge and relaxed. Each method relaxed both states at those spins, and followed each along the line through the minima, with closed shells kept unpolarised. Lower electronic states were searched for at both minima's structures, and not at the other points. The points take a looser SCF tolerance than the default, which moved a test's energy by under 0.2 meV. Where the carrier leaves its orbital on the defect, the difference of the two curves is extended as a straight line. Levels have Kumagai and Oba's correction (Phys. Rev. B 89, 195205), and count from that method's own band edges. The ions beyond the cell are added, as a second vibration that a point charge displaces, to the relaxation energies, Huang–Rhys factors, light, barriers and cross-sections. Cross-sections follow Alkauskas, Yan and Van de Walle (Phys. Rev. B 90, 075202), on each method's anharmonic curves. All take HSE06's electron–phonon coupling with the bands within 26 meV of the edge, uncorrected for the cell's charge, and a point charge's Sommerfeld factor at HSE06's harmonic mean mass. That analysis is by our own code. There is no spin–orbit coupling, dispersion term, vibrational entropy or narrowing of the gap by vibrations.", "lab_check": {"result": "This kind missed most of the marks that were set before it was compared with measurements. Only its levels passed. The figures are HSE06's, mostly for Si, Ge and GaN, and no gate oxide or silicon nitride was checked.", "levels": "Passed in HSE06 and DD-r²SCAN, and missed in the other two. 55 of 57 were found, and missed by 0.13 eV on average (10% of the gap), and by up to 0.67. DD-r²SCAN's missed by 0.13, HISS's by 0.18 and r²SCAN's by 0.28. Differences within a host missed by 0.14 eV, which is 90% of their mean size, though those over 0.2 eV had the right sign in 93% of pairs. The only three in oxides (Ga₂O₃ and ZnO) were all about 0.4 eV too shallow (34 to 71% of their depth). HSE06's gaps of GaN and AlN are 8% too narrow, and the other hybrids' 5 to 16% too wide. Oxides' gaps may be further off.", "relaxation_energies": "Missed. 20 were too large by 0.17 eV on average (53% of the measured mean), as an offset and not a factor, and the other hybrids' were larger still. In GaN about 0.07 eV of that comes from how the measured ones are defined. Changes within a host were good to 28%, and those over 0.1 eV had the right sign in 96% of pairs. Ten phonon energies were 37% too low, largely as they leave out the ions beyond the cell.", "light": "Missed. All 16 energies were too low, by 0.45 eV on average (17%; DD-r²SCAN's missed by 12% and HISS's by 11%) and by up to 1.3 in ZnO, though changes over 0.2 eV within a host all had the right sign. Ten widths in GaN were within 11% on average, but their order was unreliable.", "cross_sections": "Missed badly. 30 of 44 got a value. The 16 that release under three times their relaxation energy were off by a median factor of 10, and by up to 10⁵. The other 14 were off by a median factor of about 6,000, and by up to 10¹⁰ or more, nearly all too low, as were all 7 at attractive centres.", "barriers": "Missed. The cross-sections' own had a value for only 11, which missed by 0.02 eV on average, or as much as their size. Of the 16 classical barriers on the curves, 8 were under 0.1 eV, and the rest were 0.12 to 2.3 eV. So a high barrier or a small cross-section here doesn't show that the real capture is slow."}, "known_error": "A random sample, of 69 levels of 25 defects, was repeated in HSE06 in a cell about twice as large, at one k-point. In gaps over 2 eV the levels moved by 0.3% of the gap on average, the relaxation energies by 1.5% of their mean and the barriers by 5% of theirs. In narrower gaps those were 1.3%, 7% and 27%, the last mostly in a few cases. Cross-sections typically moved under twofold, but at worst by over 10⁵ (in Ge). By the later, fuller set of those repeats, about one in nine distances between the minima, and one in seven Huang–Rhys factors, moved by 10% or more. Searching 26 crossings in all coordinates changed their barriers by about 20% of their mean, and lowered 5 by over 0.1 eV. In a small cell, VASP's HSE06 repeated 172 sums of the two relaxation energies to 0.3% of their mean in the wider gaps, and to 0.5% in the narrower. In one more it ended in another electronic state, and was 55% higher. A barrier that rests on an extended curve is rough. Searching 47 defects again, with three times the random moves, found a state that was over 0.1 eV lower at 5 of their 154 stable charges (3%), all in oxides.", "definitions": "Q is the mass-weighted distance along the straight line from the higher charge's minimum (x = 0) to the lower's (x = 1). A charge's relaxation energy is its energy at the other's structure above its own minimum. Its phonon energy is from the cell's curvature along Q about that minimum, and its Huang–Rhys factor counts the phonons in its relaxation. A barrier on the curves is the least classical energy at which the two states meet, with the carrier at its band's edge. Tunnelling or a crossing off the line can make a real activation energy far lower, and a repulsive centre's field adds to it. Marcus's is (released − λ)²/4λ, for the mean relaxation energy λ, where the two are within twofold. A capture is inverted if it releases more than the final charge's relaxation energy. Light's energies are vertical ones, between the level and that band's edge. They're given where they lie in the gap and both charges keep the carrier on the defect, and don't show that it glows. A width is at half height, for a Gaussian. It takes one vibration along the line for all those in the cell, and so is narrower than they would give wherever soft and stiff ones both take part. A cross-section is for direct capture by many phonons alone, into one final structure, and is the coefficient over √(3kT/m), with the density-of-states mass. It leaves out capture through excited or hydrogen-like states, other vibrations, Auger capture and light, so a real one can be far larger. The carrier is taken to be in its band, though many oxides trap holes by themselves. A host's atom between the sites, with an empty site beside it, has sometimes just swung aside by about 1 Å, with its bonds whole. A small v is a vacancy.", "notes_with_values_in_HSE06_unless_they_name_another_method": ["Some of these results are doubtful; see the notes after them."], "band_gap_eV": {"HSE06": 8.11, "DD-r²SCAN": 10.15, "HISS": 9.45, "r²SCAN": 7.15}, "level_above_valence_band_eV": {"HSE06": 3.64, "DD-r²SCAN": 4.69, "HISS": 4.37, "r²SCAN": 2.61}, "distance_between_the_minima_u½Å": {"HSE06": 2.93, "DD-r²SCAN": 3.18, "HISS": 3.09, "r²SCAN": 3.16}, "longest_move_of_an_atom_Å": {"HSE06": 0.36, "DD-r²SCAN": 0.37, "HISS": 0.37, "r²SCAN": 0.39}, "part_of_each_relaxation_energy_from_ions_beyond_the_cell_eV": 0.39, "states": [{"charge": 4, "net_spin_μB": 0, "structure_in_HSE06": "One Al lies between the sites, with 6 O at 1.80 to 2.21 Å and 1 S at 2.37 Å. One S lies between the sites, with 2 O at 1.59 to 1.60 Å and 1 Al at 2.37 Å. One Al lies between the sites, with 6 O at 1.80 to 2.08 Å. A 4-fold site of O is empty, 3.02 Å from the Al, 1.34 Å from the S and 3.17 Å from the Al. A 6-fold site of Al is empty, 3.98 Å from the Al, 1.62 Å from the S and 1.49 Å from the Al. A 6-fold site of Al is empty, 1.33 Å from the Al, 1.05 Å from the S and 4.14 Å from the Al.", "relaxation_energy_eV": {"HSE06": 2.76, "DD-r²SCAN": 3.06, "HISS": 3.06, "r²SCAN": 2.61}, "phonon_energy_meV": {"HSE06": 58, "DD-r²SCAN": 58, "HISS": 60, "r²SCAN": 54}, "Huang_Rhys_factor": {"HSE06": 44.0, "DD-r²SCAN": 49.0, "HISS": 48.0, "r²SCAN": 45.0}}, {"charge": 3, "net_spin_μB": 1, "structure_in_HSE06": "One Al lies between the sites, with 3 O at 1.75 to 1.77 Å and 1 S at 2.29 Å. One S lies between the sites, with 2 O at 1.63 to 2.00 Å and 2 Al at 2.29 to 2.54 Å. One Al lies between the sites, with 6 O at 1.79 to 2.10 Å. A 4-fold site of O is empty, 2.77 Å from the Al, 1.01 Å from the S and 3.16 Å from the Al. A 6-fold site of Al is empty, 3.73 Å from the Al, 1.55 Å from the S and 1.48 Å from the Al. A 6-fold site of Al is empty, 1.08 Å from the Al, 1.27 Å from the S and 4.13 Å from the Al.", "relaxation_energy_eV": {"HSE06": 2.26, "DD-r²SCAN": 2.4, "HISS": 2.4, "r²SCAN": 2.27}, "phonon_energy_meV": {"HSE06": 42, "DD-r²SCAN": 40, "HISS": 41, "r²SCAN": 38}, "Huang_Rhys_factor": {"HSE06": 49.0, "DD-r²SCAN": 54.0, "HISS": 53.0, "r²SCAN": 53.0}}], "electron_capture": {"reaction": "S_O(+4) + e⁻ → S_O(+3)", "centre": "attractive", "energy_released_eV": {"HSE06": 4.48, "DD-r²SCAN": 5.46, "HISS": 5.07, "r²SCAN": 4.54}, "barrier_rests_on_an_extended_curve_in": "HSE06, DD-r²SCAN, HISS and r²SCAN", "Marcus's_barrier_eV": {"HSE06": 0.39, "DD-r²SCAN": 0.68, "HISS": 0.5, "r²SCAN": 0.45}, "emitted_light_eV": {"HSE06": 2.21, "DD-r²SCAN": 3.06, "HISS": 2.67, "r²SCAN": 2.26}, "absorbed_light_that_frees_the_carrier_eV": {"HSE06": 7.24, "DD-r²SCAN": 8.52, "HISS": 8.14, "r²SCAN": 7.15}, "doubts_on_the_cross_section": "An attractive centre often captures much faster through its hydrogen-like states.", "direct_multiphonon_cross_section_at_300_K_cm²": {"HSE06": 2.8e-19, "DD-r²SCAN": 2.7e-23, "HISS": 3.6e-21, "r²SCAN": 1.2e-19}, "its_range_among_the_hybrids_in_decades": 4.0, "in_HSE06": {"coupling_eV_per_u½Å": 0.011, "coupling_taken_at": "S_O(+3)", "Sommerfeld_factor_at_300_K": 40.0, "coefficient_at_300_K_cm³_per_s": 5.3e-12, "cross_section_cm²": {"150 K": 2.2e-19, "450 K": 7.2e-19}, "its_activation_energy_near_300_K_eV": 0.04}}, "hole_capture": {"reaction": "S_O(+3) + h⁺ → S_O(+4)", "centre": "repulsive", "energy_released_eV": {"HSE06": 3.64, "DD-r²SCAN": 4.69, "HISS": 4.37, "r²SCAN": 2.61}, "barrier_on_the_curves_eV": {"HSE06": 0.08, "r²SCAN": 0.0}, "Marcus's_barrier_eV": {"HSE06": 0.13, "DD-r²SCAN": 0.35, "HISS": 0.25, "r²SCAN": 0.0}, "emitted_light_eV": {"HSE06": 0.88, "DD-r²SCAN": 1.63, "HISS": 1.31}, "its_width_at_0_K_eV": {"DD-r²SCAN": 0.87, "HISS": 0.89}, "absorbed_light_that_frees_the_carrier_eV": {"HSE06": 5.9, "DD-r²SCAN": 7.08, "HISS": 6.77, "r²SCAN": 4.89}, "doubts_on_the_cross_section": "In HSE06 the curves cross close to the minimum at which the coupling was taken, where a coupling that is linear in the move vanishes, so the cross-section may be off tenfold or more, mostly by being too small. A point charge overstates the repulsion of so heavy or weakly screened a carrier.", "direct_multiphonon_cross_section_at_300_K_cm²": {"HSE06": "under 1e-24", "DD-r²SCAN": "under 1e-24", "HISS": "under 1e-24"}, "in_HSE06": {"coupling_eV_per_u½Å": 0.002, "coupling_taken_at": "S_O(+3)", "Sommerfeld_factor_at_300_K": 5e-08}}, "agreement_between_methods": {"the_level_lies": {"in the gap's lower half": "HSE06, DD-r²SCAN, HISS and r²SCAN"}, "the_lower_barrier_on_the_curves_is": {"the hole's": "HSE06, DD-r²SCAN, HISS and r²SCAN"}, "the_electron's_capture_is": {"inverted": "HSE06, DD-r²SCAN, HISS and r²SCAN"}, "the_hole's_capture_is": {"inverted": "HSE06, DD-r²SCAN, HISS and r²SCAN"}, "range_of_λ_among_the_hybrids_as_percent_of_its_mean": 8}, "atoms_in_HSE06": {"orbital_that_takes_the_carrier": "By Löwdin's projections at x = 0.5 and one k-point, which can make like atoms differ, it has 40% on S1 (mostly p), 25% on O2 (mostly p) and 15% on Al4 (mostly p), and 1% on the half of the atoms that is furthest from the defect.", "bonds_and_near_distances_that_change_most_Å_from_+4_to_+3": ["O2–S1 1.598 → 2.003", "Al4–S1 2.911 → 2.540", "Al2–O12 2.184 → 2.506", "Al2–O13 2.215 → 2.474", "Al3–S1 3.028 → 2.793", "Al2–O11 2.165 → 2.374"], "columns": "atom | place at x = 0, in Å from the defect's middle | move to x = 1, in Å | moments at x = 0 and 1, in μB | Bader charges likewise", "nearest_atoms": ["S1 | 0.07 -0.11 0.26 | -0.05 0.33 -0.13 | 0.00 0.40 | 1.15 0.21", "Al1 | 0.12 -0.24 -2.84 | -0.01 0.00 0.01 | 0.00 0.00 | 2.58 2.58", "Al2 | 0.13 -0.21 2.63 | -0.04 0.03 -0.25 | 0.00 0.01 | 2.57 2.56", "O1 | 1.60 -0.29 -0.08 | -0.02 0.12 0.01 | 0.00 0.03 | -1.47 -1.44", "O2 | -0.63 -1.51 -0.06 | -0.05 -0.14 0.06 | 0.00 0.31 | -1.47 -1.36", "O3 | 0.90 -1.74 -2.24 | 0.00 0.00 0.00 | 0.00 0.00 | -1.72 -1.72", "O4 | 1.04 1.18 -2.23 | 0.01 0.01 -0.02 | 0.00 0.00 | -1.72 -1.72", "O5 | 1.08 -1.68 2.21 | -0.01 0.04 0.00 | 0.00 0.00 | -1.71 -1.72", "O6 | -1.57 -0.14 -2.23 | -0.02 -0.01 -0.03 | 0.00 0.01 | -1.72 -1.73", "O7 | -1.62 -0.34 2.22 | -0.02 -0.01 0.02 | 0.00 0.00 | -1.71 -1.73", "O8 | 0.94 1.36 2.22 | 0.04 0.00 0.08 | 0.00 0.02 | -1.71 -1.72", "Al3 | -2.40 1.12 -1.00 | 0.01 -0.02 -0.01 | 0.00 0.01 | 2.57 2.57", "O9 | -0.69 -1.51 -4.24 | 0.00 -0.01 0.00 | 0.00 0.00 | -1.73 -1.73", "O10 | -0.57 1.12 -4.24 | 0.00 0.00 -0.01 | 0.00 0.00 | -1.73 -1.73", "Al4 | 0.23 2.71 0.96 | 0.01 -0.09 -0.03 | 0.00 0.09 | 2.57 2.55", "O11 | -0.70 1.06 4.18 | -0.03 0.02 0.04 | 0.00 0.00 | -1.73 -1.73", "O12 | 1.67 -0.15 4.18 | 0.08 0.01 0.09 | 0.00 0.00 | -1.73 -1.73", "O13 | -0.57 -1.61 4.20 | -0.01 -0.05 0.05 | 0.00 0.00 | -1.73 -1.73"]}, "curves_in_HSE06": {"columns": "x | Q in u½Å | the cell's energy in eV above its own minimum, of S_O(+4) | of S_O(+3). Brackets mark a point that the curve leaves out, as one charge's electrons are changing their state there or before it, and a dash one that wasn't obtained.", "points": ["-0.76 | -2.21 | 2.619 | –", "-0.57 | -1.68 | 1.422 | (4.458)", "-0.39 | -1.15 | 0.623 | (3.371)", "-0.22 | -0.63 | 0.177 | (2.582)", "0.00 | 0.00 | 0.000 | (1.869)", "0.25 | 0.73 | 0.197 | 1.076", "0.50 | 1.46 | 0.714 | 0.468", "0.75 | 2.20 | 1.460 | 0.114", "1.00 | 2.93 | 2.362 | 0.000", "1.27 | 3.73 | 3.464 | 0.131", "1.59 | 4.66 | 4.794 | 0.589", "1.92 | 5.63 | (6.150) | 1.394", "2.27 | 6.64 | (7.528) | 2.603"]}, "host_crystal": {"primitive_cell_Å": ["-4.7596 0.0000 0.0000", "2.3798 -4.1219 0.0000", "-2.3798 1.3740 4.3321"], "supercell_matrix": [[-2, -3, -1], [0, 2, -1], [3, 0, -1]], "nearest_image_Å": 12.7, "means_over_directions_in_r²SCAN": {"optical_permittivity": 3.1, "static_permittivity": 10.1, "mean_longitudinal_optical_phonon_meV": 108}, "masses_of_one_band_and_valley_in_HSE06": {"electron": {"density_of_states": 0.38, "harmonic_mean": 0.38}, "hole": {"density_of_states": 2.1, "harmonic_mean": 0.9}}}, "notes_on_the_results": {"notes_with_values_in_HSE06_unless_they_name_another_method": ["In S_O(+4), S has left its site.", "In S_O(+3), S has left its site.", "S_O(+3) is never the lowest charge (a negative U), by at least 1.59 eV: +4 and 0 are equal at 2.05 eV from the valence band's edge.", "In HSE06, DD-r²SCAN, HISS and r²SCAN the charge correction of S_O(+4) is large or fits poorly, so the level is less sure.", "In HSE06, DD-r²SCAN, HISS and r²SCAN the carrier changes its orbital on the defect between the minima. The curves keep to one orbital, so barriers beyond that change are less sure."]}, "run_times": ["HSE06 relaxation and search for lower electronic states in our DFT code, 3 runs (190 atoms): 16 to 20 s each on one H200.", "HSE06 in our DFT code: both charges' relaxations, the points of both curves, and the searches for lower electronic states (190 atoms): 172 s on one H200.", "HSE06 relaxation of the perfect supercell, and band edges in the primitive cell, in our DFT code (190 atoms): 22 s on one H200.", "HSE06 electron–phonon couplings with the band edges in our DFT code (190 atoms): 91 s on one H200.", "DD-r²SCAN in our DFT code: both charges' relaxations, the points of both curves, and the searches for lower electronic states (190 atoms): 185 s on one H200.", "DD-r²SCAN relaxation of the perfect supercell, and band edges in the primitive cell, in our DFT code (190 atoms): 14 s on one H200.", "HISS in our DFT code: both charges' relaxations, the points of both curves, and the searches for lower electronic states (190 atoms): 206 s on one H200.", "HISS relaxation of the perfect supercell, and band edges in the primitive cell, in our DFT code (190 atoms): 28 s on one H200.", "r²SCAN in our DFT code: both charges' relaxations, the points of both curves, and the searches for lower electronic states (190 atoms): 505 s on 32 vCPUs (Intel Xeon).", "r²SCAN relaxation of the perfect supercell, and band edges in the primitive cell, in our DFT code (190 atoms): 12 s on 32 vCPUs (AMD EPYC)."]}